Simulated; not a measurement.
{"formula": "BaBi2Te4", "space_group": "Cmcm", "property": "electronic permittivity and Born charges", "method": {"name": "HSE06 perturbation theory, with the ions held, on the structure from r²SCAN+rVV10", "program": "dft", "known_error": "In our tests of HSE06 on 19 crystals without moments, the electronic permittivity was typically 2% from the measured one, and at worst 35% too low."}, "notes": ["The remaining notes are on the crystal's structure and ground state.", "Without spin–orbit coupling, the gap in r²SCAN+rVV10 of a compound of Pb, Bi or Po can be far wider than the real one, as it is in PbTe and Bi₂Te₃.", "With spin–orbit coupling a gap in r²SCAN+rVV10 is usually too narrow, so it needn't be nearer the real one than the gap without."], "caution": "Some of these results are doubtful; see the notes after them.", "structure": {"cell": {"a": 4.537, "b": 14.76, "c": 15.5}, "sites": [["Ba", "4c", 0, 0.1119, 0.25], ["Bi", "8f", 0, 0.365, 0.0686], ["Te", "4a", 0, 0, 0], ["Te", "4c", 0, 0.4426, 0.25], ["Te", "8f", 0, 0.2703, 0.6137]], "relaxed_in": "r²SCAN+rVV10", "starting_structure": "a calculated one from the Alexandria database"}, "values": {"electronic_permittivity": null, "refractive_index": null, "principal_refractive_indices": null, "birefringence": null, "reflectance_below_the_gap": null, "electronic_polarisability_Å3_per_formula_unit": null, "electronic_permittivity_tensor": null, "born_charges_e": null}, "ground_state": {"method": "r²SCAN+rVV10", "program": "dft", "energy_above_hull_meV_per_atom": 50, "magnetic_order": "none"}, "notes_on_the_results": {"notes": ["Those differ slightly, which adds to the error of any difference between the runs, and can by itself fail a check.", "The numbers that follow are only as calculated, and are too unsure to count as results. The response to a field didn't converge with the k-points of our usual mesh, and no finer one was run.", "Electronic permittivity ε∞, with the ions held: 17.98 along a, 14.24 along b and 12.82 along c, with a mean of 15.01. Well below the gap and above the vibrations, the mean gives a refractive index of 3.875, and the birefringence is 0.660.", "Born charges in e, as means over directions: Ba +3.18 (principal values +2.91, +3.00 and +3.64), Bi +6.75 (principal values +4.32, +7.24 and +8.69), Te1 −5.01 (principal values −7.95, −5.48 and −1.61), Te2 −3.59 (principal values −6.39, −2.82 and −1.56), Te3 −4.04 (principal values −5.39, −3.42 and −3.32).", "Where the gap without exact exchange is narrow or closed, as it is here, HSE06's electronic permittivity can be far off.", "Spin–orbit coupling closes the gap in r²SCAN+rVV10, so these values, which leave it out, may be far off.", "The structure's stability wasn't tested in HSE06. In r²SCAN+rVV10 a vibration at Γ is imaginary, at 23i cm⁻¹.", "The remaining notes are on the crystal's structure and ground state.", "Spin–orbit coupling takes the ground state's density of states at the Fermi level from 0.00 to 0.07 per eV per atom."]}, "run_times": {"this_property": ["HSE06 single point (14 atoms, 20 k-points): 30 s on 16 vCPUs (Intel Xeon).", "HSE06 DFPT permittivity and Born charges with their ground state (14 atoms, 20 k-points): 25 min on 32 vCPUs (Intel Xeon).", "r²SCAN DFPT permittivity and Born charges with their ground state (14 atoms, 20 k-points): 3.0 min on 16 vCPUs (Intel Xeon).", "r²SCAN DFPT permittivity and Born charges with their ground state (14 atoms, 48 k-points, 225-point k-mesh for the density and further k-points of its own for the field's response): 4.5 min on 16 vCPUs (Intel Xeon).", "Together these used 16 vCPU-hours."]}}